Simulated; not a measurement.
{"formula": "BaPd3In5", "space_group": "Cmcm", "property": "plasma frequency and Fermi velocity", "method": {"name": "r²SCAN", "program": "The DFT code and BoltzTraP2 26.3.1", "known_error": "In our tests on 28 metals, its plasma frequencies missed the measured ones by 13% in the median and were mostly too high, most of all in the magnets Fe and FeSn, at 1.7 and 2.6 times the measured."}, "notes": ["BoltzTraP2 interpolated the bands from 648 irreducible k-points. The sums over the Fermi surface are at 300 K, without spin–orbit coupling. The plasma frequency is Drude's, unscreened. All electrons are taken to have one mean free path λ, which isn't calculated. Correlations that make electrons heavier are left out."], "structure": {"cell": {"a": 4.427, "b": 13.92, "c": 14.04}, "sites": [["Ba", "4c", 0, 0.1657, 0.25], ["Pd", "4c", 0, 0.8734, 0.25], ["Pd", "8f", 0, 0.3923, 0.5352], ["In", "4a", 0, 0, 0], ["In", "8f", 0, 0.2047, 0.5682], ["In", "8f", 0, 0.4475, 0.1507]], "relaxed_in": "r²SCAN", "starting_structure": "a calculated one from the Alexandria database"}, "values": {"plasma_frequency_eV": 3.84, "rms_fermi_velocity_1e5_m_per_s": 5.57, "resistivity_times_mean_free_path_1e-16_ohm_m2": 20.1, "lowest_plasma_frequency_eV": 2.96, "highest_plasma_frequency_eV": 4.8, "resistivity_times_mean_free_path_along_best_axis_1e-16_ohm_m2": 13.5, "resistivity_times_mean_free_path_along_worst_axis_1e-16_ohm_m2": 32.0}, "ground_state": {"method": "r²SCAN", "program": "dft", "energy_above_hull_meV_per_atom": 53, "magnetic_order": "none"}, "notes_on_the_results": {"notes": ["The plasma frequency is 4.80 eV along a, 3.54 along c and 2.96 along b, with a root mean square of 3.84. On their own k-mesh, these sums have 0.44 states per eV and atom at the Fermi level.", "The resistivity times λ is 13.5 × 10⁻¹⁶ Ω m² along a, 22.8 along c and 32.0 along b, with a harmonic mean of 20.1."]}, "run_times": {"this_property": ["r²SCAN single point with band energies, 7 runs (18 atoms, 96 k-points): from 26 s (bands at 114 k-points) to 2.1 min (bands at 648 k-points) on 16 vCPUs (Intel Xeon), summing to 9.3 min.", "BoltzTraP2, band interpolation and Boltzmann transport, 4 runs (18 atoms, 11 bands): from 3 s (50 irreducible k-points) to 6 s (648 irreducible k-points) on 4 vCPUs (AMD EPYC), summing to 16 s.", "Together these used 2.5 vCPU-hours."]}}